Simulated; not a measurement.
{"material": "amorphous Si₀.₆Zr₀.₄O₂ on 4H-SiC", "family": "amorphous insulators on GaN and silicon carbide", "design": {"channel": "4H-SiC", "host": "Si", "guest": "Zr", "share": 0.4, "nitrogen": 0}, "what": "one cell of amorphous Si₀.₆Zr₀.₄O₂", "formula": "Zr14O70Si21", "method": "Quenched from the melt with the learned potential PET-MAD, which also gave the vibrations, and relaxed with its cell in r²SCAN (our DFT code). The gap with vibrations is from one snapshot, so its difference from the gap at rest is noisy. A gap is at Γ. It passes over one filled level for every 20 anions, and up to as many empty ones that are spread over fewer than ten atoms. The optical permittivity is from r²SCAN in VASP.", "check_against_measurements": {"summary": "Barriers for holes were compared with 18 photoemission values from three groups, mostly of simple oxides on GaN. A change of insulator within one group's values was 0.63 eV off, against 1.03 eV for predicting no change, but among the metal oxides alone it was hardly better than predicting no change. Barriers for electrons failed the same check (1.6 eV off, no better than no change), and oxynitrides, the interface's own dipole and the other properties are unchecked.", "properties": {"barrier for holes": {"bar": "missed, with an error in a change of 0.63 eV, where 0.5 was allowed and predicting no change gives 1.03", "least_change_taken_as_resolved": "0.65 eV"}}, "failed": {"barrier for electrons": "an error in a change of 1.63 eV, against a bar of 0.50 and 1.60 for predicting no change"}}, "known_limit": "Against 12 measured cases on GaN and SiC, ten of this method's conduction edges were within about 0.8 eV, as often high as low. MgO's was about 3 eV too low, and that of an oxide of Al and Ti 1.5 eV too high. So a change in the barrier for electrons between insulators was no better than predicting none.", "caveats": ["By our own rule, a cell is partly crystallised if its cations' strongest Bragg peak is over half a perfect crystal's. Glassy ones have 0.15 to 0.4 of it, and some lie between.", "The hybrid's gaps of these glasses can miss those of real films by about 2 eV either way. Silica's is 9.9 eV against a measured 8.9 (Afanas'ev and Stesmans, 2000), and MgO's barriers on GaN are 2.3 eV for holes and 0.1 for electrons, against a measured 1.2 and 2.8 (Supardan and colleagues, 2019)."], "quench_ps": 13.8, "partly_crystallised": false, "density_g_cm3": 3.279, "optical_permittivity_zz": 2.868, "gap_ev": {"r2scan": 5.358, "hse06": 6.553, "dielectric_dependent_pbe0": 8.361, "dielectric_dependent_pbe0_with_vibrations": 7.849}, "cations": {"Si": {"anions_around": 4.0, "median_bond_angstrom": 1.624}, "Zr": {"anions_around": 5.714, "median_bond_angstrom": 2.103}}, "largest_force_left_ev_angstrom": 0.047, "structure_from_learned_potential": {"lattice_angstrom": [[11.546, 0.0, 0.0], [0.0, 11.546, 0.0], [0.0, 0.0, 11.546]], "sites_fractional": [["O", 0.8169, 0.7357, 0.2036], ["Si", 0.9299, 0.2612, 0.1387], ["Zr", 0.7563, 0.8278, 0.3618], ["O", 0.6382, 0.5847, 0.8204], ["Si", 0.1247, 0.5242, 0.5527], ["Si", 0.4945, 0.8069, 0.7449], ["O", 0.9448, 0.7914, 0.3687], ["O", 0.6926, 0.5392, 0.1912], ["O", 0.0408, 0.5871, 0.2308], ["O", 0.3714, 0.8009, 0.3677], ["O", 0.1615, 0.0241, 0.6242], ["O", 0.1776, 0.8751, 0.9343], ["O", 0.7864, 0.8829, 0.9689], ["Zr", 0.1889, 0.1764, 0.5477], ["O", 0.0587, 0.2627, 0.7793], ["Zr", 0.1385, 0.2298, 0.9286], ["Si", 0.2607, 0.6938, 0.6896], ["Zr", 0.9585, 0.5895, 0.9021], ["Si", 0.5118, 0.4849, 0.449], ["Si", 0.2605, 0.8762, 0.3218], ["O", 0.7744, 0.2531, 0.7445], ["O", 0.3014, 0.2106, 0.1658], ["O", 0.0512, 0.6338, 0.5047], ["O", 0.6002, 0.7572, 0.3614], ["O", 0.7435, 0.9751, 0.2762], ["Si", 0.472, 0.7132, 0.3229], ["Zr", 0.3636, 0.3518, 0.0884], ["O", 0.7719, 0.4561, 0.6393], ["O", 0.1773, 0.7961, 0.2436], ["Zr", 0.5572, 0.23, 0.4326], ["O", 0.8754, 0.0744, 0.6185], ["O", 0.8849, 0.1345, 0.1784], ["O", 0.8055, 0.2678, 0.5167], ["O", 0.6237, 0.7709, 0.6982], ["O", 0.5807, 0.5587, 0.5457], ["Zr", 0.0164, 0.7566, 0.1986], ["O", 0.9839, 0.2656, 0.008], ["Si", 0.5716, 0.4736, 0.8777], ["Zr", 0.472, 0.6848, 0.0193], ["O", 0.028, 0.2222, 0.5281], ["O", 0.2397, 0.5748, 0.6184], ["O", 0.699, 0.2037, 0.3045], ["O", 0.6011, 0.4008, 0.371], ["Zr", 0.8059, 0.2867, 0.9074], ["Si", 0.9033, 0.1664, 0.5162], ["O", 0.7839, 0.9334, 0.7639], ["O", 0.5286, 0.3261, 0.132], ["O", 0.2857, 0.3085, 0.9433], ["O", 0.4646, 0.7112, 0.1832], ["Si", 0.0312, 0.3996, 0.7717], ["O", 0.486, 0.5142, 0.9866], ["O", 0.1808, 0.9187, 0.4297], ["O", 0.4518, 0.1316, 0.5525], ["O", 0.887, 0.0998, 0.3954], ["O", 0.1575, 0.4462, 0.4429], ["Si", 0.1854, 0.7364, 0.9351], ["O", 0.6443, 0.0536, 0.6312], ["Si", 0.7412, 0.3213, 0.6299], ["Zr", 0.4353, 0.3001, 0.6764], ["O", 0.808, 0.3274, 0.1071], ["O", 0.3064, 0.6955, 0.9866], ["O", 0.0171, 0.9013, 0.0994], ["Si", 0.8, 0.1021, 0.286], ["O", 0.0984, 0.4767, 0.8678], ["O", 0.0433, 0.4542, 0.644], ["O", 0.4555, 0.1606, 0.3201], ["O", 0.0146, 0.3238, 0.2279], ["O", 0.6066, 0.2968, 0.5993], ["O", 0.3052, 0.9937, 0.2571], ["O", 0.4839, 0.4211, 0.7832], ["Si", 0.1449, 0.9001, 0.564], ["Zr", 0.1244, 0.451, 0.2727], ["Si", 0.8386, 0.9866, 0.8901], ["O", 0.5229, 0.8056, 0.8857], ["O", 0.8304, 0.6896, 0.5308], ["O", 0.4347, 0.3745, 0.4953], ["O", 0.1437, 0.0792, 0.0007], ["O", 0.4595, 0.9329, 0.6943], ["O", 0.266, 0.4562, 0.1784], ["O", 0.8476, 0.678, 0.7965], ["O", 0.856, 0.587, 0.0351], ["O", 0.6628, 0.3795, 0.927], ["O", 0.1735, 0.6923, 0.8008], ["Si", 0.508, 0.063, 0.6654], ["Si", 0.7677, 0.9858, 0.6306], ["Si", 0.9599, 0.7389, 0.5006], ["Zr", 0.711, 0.7654, 0.8695], ["O", 0.9014, 0.4249, 0.8315], ["O", 0.3962, 0.7088, 0.7256], ["O", 0.0704, 0.6879, 0.0029], ["O", 0.2678, 0.28, 0.6556], ["O", 0.6605, 0.6975, 0.0316], ["O", 0.7623, 0.9035, 0.5189], ["Si", 0.0761, 0.9573, 0.9865], ["Si", 0.3225, 0.1323, 0.2804], ["O", 0.796, 0.1134, 0.9253], ["O", 0.2343, 0.806, 0.6139], ["Si", 0.7563, 0.6404, 0.1203], ["O", 0.9783, 0.9794, 0.8858], ["Zr", 0.7117, 0.6122, 0.6411], ["Zr", 0.6674, 0.3703, 0.205], ["O", 0.4476, 0.5802, 0.3683], ["O", 0.4789, 0.1546, 0.7662], ["O", 0.2396, 0.1745, 0.3849], ["O", 0.0145, 0.8448, 0.5769]]}, "structure_after_r2scan": {"lattice_angstrom": [[11.378, -0.159, 0.469], [-0.159, 11.527, 0.14], [0.469, 0.14, 11.556]], "sites_fractional": [["O", 0.8186, 0.7311, 0.2016], ["Si", 0.9311, 0.267, 0.1126], ["Zr", 0.7533, 0.8234, 0.3585], ["O", 0.652, 0.5759, 0.8134], ["Si", 0.1293, 0.5466, 0.5355], ["Si", 0.5021, 0.8009, 0.7523], ["O", 0.9446, 0.8057, 0.3628], ["O", 0.6921, 0.5315, 0.2022], ["O", 0.0402, 0.5967, 0.2362], ["O", 0.36, 0.7884, 0.3785], ["O", 0.1252, 0.0301, 0.63], ["O", 0.1825, 0.8805, 0.9138], ["O", 0.7757, 0.8822, 0.9633], ["Zr", 0.1594, 0.1907, 0.5834], ["O", 0.0395, 0.2664, 0.7398], ["Zr", 0.1542, 0.2492, 0.8852], ["Si", 0.2578, 0.7028, 0.6925], ["Zr", 0.9795, 0.5862, 0.9058], ["Si", 0.4922, 0.4704, 0.4639], ["Si", 0.2604, 0.8752, 0.3335], ["O", 0.7827, 0.2573, 0.7309], ["O", 0.2986, 0.2201, 0.2118], ["O", 0.0567, 0.6526, 0.4865], ["O", 0.5922, 0.751, 0.371], ["O", 0.7488, 0.9709, 0.2701], ["Si", 0.465, 0.7025, 0.3349], ["Zr", 0.3605, 0.3449, 0.0998], ["O", 0.7816, 0.4554, 0.6126], ["O", 0.1824, 0.8117, 0.2418], ["Zr", 0.5792, 0.2086, 0.4515], ["O", 0.883, 0.0743, 0.5972], ["O", 0.8925, 0.135, 0.1556], ["O", 0.7879, 0.2546, 0.5004], ["O", 0.632, 0.7647, 0.6954], ["O", 0.5707, 0.5489, 0.5457], ["Zr", 0.0247, 0.7671, 0.1929], ["O", 0.983, 0.2697, 0.9775], ["Si", 0.5724, 0.468, 0.8777], ["Zr", 0.4733, 0.6773, 0.0314], ["O", 0.0211, 0.2433, 0.5017], ["O", 0.2385, 0.5998, 0.6034], ["O", 0.7064, 0.196, 0.299], ["O", 0.5796, 0.3814, 0.3839], ["Zr", 0.8046, 0.2844, 0.8962], ["Si", 0.9028, 0.1699, 0.4924], ["O", 0.7869, 0.9324, 0.7552], ["O", 0.5265, 0.3261, 0.1374], ["O", 0.2939, 0.307, 0.954], ["O", 0.4667, 0.7026, 0.195], ["Si", 0.0211, 0.4035, 0.7521], ["O", 0.4851, 0.5105, 0.9895], ["O", 0.1716, 0.9062, 0.4437], ["O", 0.4565, 0.1283, 0.5765], ["O", 0.8971, 0.1026, 0.3734], ["O", 0.165, 0.4642, 0.43], ["Si", 0.1933, 0.744, 0.9388], ["O", 0.6527, 0.0597, 0.6264], ["Si", 0.7415, 0.3217, 0.62], ["Zr", 0.4307, 0.2938, 0.6985], ["O", 0.8021, 0.324, 0.0947], ["O", 0.3124, 0.7102, 0.9918], ["O", 0.0259, 0.9116, 0.088], ["Si", 0.8088, 0.0987, 0.2709], ["O", 0.1068, 0.4485, 0.8498], ["O", 0.0423, 0.4762, 0.6323], ["O", 0.4678, 0.1606, 0.3437], ["O", 0.0102, 0.3351, 0.1988], ["O", 0.602, 0.3028, 0.6053], ["O", 0.3181, 0.9991, 0.2847], ["O", 0.4825, 0.424, 0.7869], ["Si", 0.126, 0.902, 0.5783], ["Zr", 0.1172, 0.4568, 0.2653], ["Si", 0.8367, 0.9853, 0.8805], ["O", 0.5301, 0.7884, 0.8894], ["O", 0.8238, 0.6875, 0.5191], ["O", 0.4043, 0.3792, 0.5385], ["O", 0.1442, 0.0944, 0.9596], ["O", 0.4714, 0.9317, 0.717], ["O", 0.2646, 0.4686, 0.1667], ["O", 0.8791, 0.6855, 0.817], ["O", 0.8675, 0.5743, 0.0411], ["O", 0.6555, 0.3683, 0.9204], ["O", 0.1765, 0.6762, 0.8156], ["Si", 0.5167, 0.0634, 0.6841], ["Si", 0.7729, 0.9839, 0.6217], ["Si", 0.9552, 0.7468, 0.4919], ["Zr", 0.7246, 0.7568, 0.8644], ["O", 0.8965, 0.4375, 0.8237], ["O", 0.3952, 0.7147, 0.721], ["O", 0.0765, 0.6915, 0.0156], ["O", 0.2574, 0.2421, 0.7206], ["O", 0.6695, 0.6817, 0.03], ["O", 0.7594, 0.9029, 0.5128], ["Si", 0.0799, 0.9676, 0.965], ["Si", 0.3306, 0.1355, 0.3184], ["O", 0.7921, 0.1111, 0.9126], ["O", 0.2163, 0.8251, 0.6457], ["Si", 0.7615, 0.6319, 0.1226], ["O", 0.978, 0.975, 0.8728], ["Zr", 0.6991, 0.6018, 0.6286], ["Zr", 0.6627, 0.3611, 0.2104], ["O", 0.437, 0.5679, 0.3814], ["O", 0.4932, 0.1542, 0.7853], ["O", 0.2507, 0.1651, 0.4362], ["O", 0.9935, 0.8411, 0.5858]]}, "run_times": ["r²SCAN and HSE06 on the channel's crystal in our DFT code (8 atoms): 8 s on 16 vCPUs (Intel Xeon).", "melt, quench and vibrations of the glass with PET-MAD, 6 runs (105 atoms): 914 to 1,838 s each on 4 vCPUs (AMD EPYC, Intel Xeon).", "r²SCAN relaxation of the glass in our DFT code, 6 runs (105 atoms): 167 to 313 s each on 16 vCPUs (AMD EPYC).", "levels of the glass in our DFT code, once with HSE06 and twice with dielectric-dependent PBE0, 6 runs (105 atoms): 193 to 270 s each on 16 vCPUs (AMD EPYC).", "melt and quench of the insulator on the channel with PET-MAD, 10 runs (285 atoms): 733 to 1,445 s each on 16 vCPUs (AMD EPYC, Intel Xeon).", "r²SCAN relaxation of the stack in our DFT code, 10 runs (381 atoms): 179 to 457 s each on 16 vCPUs (AMD EPYC, Intel Xeon)."]}